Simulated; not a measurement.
{"series": "Loss of H from ZnHZ as a radical, in the gas", "what_changes": "the ligand Z, which stays", "about": "These values are gathered from the members' own records, and the series may have further members that aren't given here. A pair of members is compared in the methods that have both. The methods disagree on it if two put it in opposite orders, each by more than any stated margin, and it's otherwise too close to tell if one is within that margin. Signs are counted likewise. A percentage is null where the mean size is within the margin. Agreement between methods doesn't show that they're right.", "quantities": [{"quantity": "the reaction's enthalpy at 298 K, in kJ/mol", "methods_and_checks": ["Single points, in Gaussian bases, on PBE0-D3(BJ) structures, with shared vibrational and spin–orbit terms. CCSD(T) is in a triple-zeta basis, with MP2's correction to quadruple zeta. A member may never have been made. The check that follows covers only the members that are marked as within it. On 36 measured main-group bond enthalpies (nearly all to H, halogens or alkyls, and none of them to Ga or In), ωB97M-V is off by a mean of 10 kJ/mol (3.1%), and passes the marks that were set beforehand."], "members": [{"member": "ZnH2 (Z = H)", "note": "It's within the check.", "ωB97M-V": 333.4, "PBE0-D3(BJ)": 315.1, "r²SCAN-D4": 322.6, "ωB97M(2)": 332.9, "CCSD(T)": 339.8}, {"member": "ZnHMe (Z = Me)", "note": "It's within the check.", "ωB97M-V": 335.1, "PBE0-D3(BJ)": 317.2, "r²SCAN-D4": 325.2, "ωB97M(2)": 335.3, "CCSD(T)": 341.0}, {"member": "ZnHEt (Z = Et)", "note": "It's within the check.", "ωB97M-V": 328.7, "PBE0-D3(BJ)": 310.1, "r²SCAN-D4": 317.3, "ωB97M(2)": 329.5, "CCSD(T)": 334.9}, {"member": "ZnH(CF3) (Z = CF3, trifluoromethyl)", "note": "It's within the check.", "ωB97M-V": 332.9, "PBE0-D3(BJ)": 313.1, "r²SCAN-D4": 320.2, "ωB97M(2)": 333.7, "CCSD(T)": 339.6}, {"member": "ZnH(SiH3) (Z = SiH3, silyl)", "note": "It's within the check.", "ωB97M-V": 321.2, "PBE0-D3(BJ)": 302.7, "r²SCAN-D4": 312.0, "ωB97M(2)": 321.5, "CCSD(T)": 327.0}, {"member": "ZnHF (Z = F)", "note": "It's within the check.", "ωB97M-V": 343.5, "PBE0-D3(BJ)": 325.8, "r²SCAN-D4": 335.6, "ωB97M(2)": 340.9, "CCSD(T)": 348.2}, {"member": "ZnHCl (Z = Cl)", "note": "It's within the check.", "ωB97M-V": 337.7, "PBE0-D3(BJ)": 319.5, "r²SCAN-D4": 329.0, "ωB97M(2)": 335.8, "CCSD(T)": 342.8}, {"member": "ZnHBr (Z = Br)", "note": "It's within the check.", "ωB97M-V": 331.8, "PBE0-D3(BJ)": 313.4, "r²SCAN-D4": 323.1, "ωB97M(2)": 331.1, "CCSD(T)": 337.8}, {"member": "ZnHI (Z = I)", "note": "It's within the check.", "ωB97M-V": 323.4, "PBE0-D3(BJ)": 304.9, "r²SCAN-D4": 314.6, "ωB97M(2)": 323.2, "CCSD(T)": 328.5}, {"member": "ZnH(NH2) (Z = NH2, amido)", "note": "It's within the check.", "ωB97M-V": 345.6, "PBE0-D3(BJ)": 326.6, "r²SCAN-D4": 333.9, "ωB97M(2)": 344.2, "CCSD(T)": 350.5}, {"member": "ZnH(NMe2) (Z = NMe2, dimethylamido)", "note": "It's within the check.", "ωB97M-V": 345.5, "PBE0-D3(BJ)": 325.5, "r²SCAN-D4": 330.6, "ωB97M(2)": 344.6, "CCSD(T)": 349.6}, {"member": "ZnH(NEtMe) (Z = NEtMe, ethylmethylamido)", "note": "It's within the check.", "ωB97M-V": 347.4, "PBE0-D3(BJ)": 328.0, "r²SCAN-D4": 333.6, "ωB97M(2)": 346.0, "CCSD(T)": 351.2}, {"member": "ZnH(NEt2) (Z = NEt2, diethylamido)", "note": "It's within the check.", "ωB97M-V": 349.1, "PBE0-D3(BJ)": 330.2, "r²SCAN-D4": 336.2, "ωB97M(2)": 347.3, "CCSD(T)": 352.5}, {"member": "ZnH(OH) (Z = OH, hydroxo)", "note": "It's within the check.", "ωB97M-V": 344.1, "PBE0-D3(BJ)": 326.1, "r²SCAN-D4": 334.7, "ωB97M(2)": 341.7, "CCSD(T)": 348.6}, {"member": "ZnH(OMe) (Z = OMe, methoxo)", "note": "It's within the check.", "ωB97M-V": 342.2, "PBE0-D3(BJ)": 323.3, "r²SCAN-D4": 330.4, "ωB97M(2)": 340.1, "CCSD(T)": 346.5}, {"member": "ZnH(OEt) (Z = OEt, ethoxo)", "note": "It's within the check.", "ωB97M-V": 343.3, "PBE0-D3(BJ)": 324.4, "r²SCAN-D4": 331.9, "ωB97M(2)": 341.0, "CCSD(T)": 347.2}, {"member": "ZnH(OiPr) (Z = OiPr, isopropoxo)", "note": "It's within the check.", "ωB97M-V": 342.6, "PBE0-D3(BJ)": 323.9, "r²SCAN-D4": 330.7, "ωB97M(2)": 340.4, "CCSD(T)": 346.1}, {"member": "ZnH(OtBu) (Z = OtBu, tert-butoxo)", "note": "It's within the check.", "ωB97M-V": 343.1, "PBE0-D3(BJ)": 324.5, "r²SCAN-D4": 331.1, "ωB97M(2)": 340.5, "CCSD(T)": 346.0}], "agreement": {"margin": 4.0, "all methods": {"on_each_member's_sign": {"agree": 18, "disagree": 0}, "on_each_pair's_order": {"agree": 93, "disagree": 0, "too_close_to_tell": 60}}, "PBE0-D3(BJ) against ωB97M-V": {"on_each_member's_sign": {"agree": 18, "disagree": 0}, "on_each_pair's_order": {"agree": 105, "disagree": 0, "too_close_to_tell": 48}, "mean_difference": -18.7, "mean_absolute_difference_as_percent_of_the_mean_size": 5.5, "mean_absolute_difference_in_changes_between_members_as_percent_of_their_mean_size": 7.4}, "r²SCAN-D4 against ωB97M-V": {"on_each_member's_sign": {"agree": 18, "disagree": 0}, "on_each_pair's_order": {"agree": 96, "disagree": 0, "too_close_to_tell": 57}, "mean_difference": -11.0, "mean_absolute_difference_as_percent_of_the_mean_size": 3.2, "mean_absolute_difference_in_changes_between_members_as_percent_of_their_mean_size": 24.3}, "ωB97M(2) against ωB97M-V": {"on_each_member's_sign": {"agree": 18, "disagree": 0}, "on_each_pair's_order": {"agree": 106, "disagree": 0, "too_close_to_tell": 47}, "mean_difference": -1.16, "mean_absolute_difference_as_percent_of_the_mean_size": 0.4, "mean_absolute_difference_in_changes_between_members_as_percent_of_their_mean_size": 14.6}, "CCSD(T) against ωB97M-V": {"on_each_member's_sign": {"agree": 18, "disagree": 0}, "on_each_pair's_order": {"agree": 102, "disagree": 0, "too_close_to_tell": 51}, "mean_difference": 4.84, "mean_absolute_difference_as_percent_of_the_mean_size": 1.4, "mean_absolute_difference_in_changes_between_members_as_percent_of_their_mean_size": 14.3}}}, {"quantity": "the length of the bond that breaks, in Å", "methods_and_checks": ["Relaxed in PBE0-D3(BJ), in the DFT code. On 33 measured gas-phase bond lengths, PBE0-D3(BJ) is off by a mean of 0.009 Å (0.5%), and passes the marks that were set beforehand."], "members": [{"member": "ZnH2 (Z = H)", "PBE0-D3(BJ)": 1.527}, {"member": "ZnHMe (Z = Me)", "PBE0-D3(BJ)": 1.526}, {"member": "ZnHEt (Z = Et)", "PBE0-D3(BJ)": 1.529}, {"member": "ZnH(CF3) (Z = CF3, trifluoromethyl)", "PBE0-D3(BJ)": 1.513}, {"member": "ZnH(SiH3) (Z = SiH3, silyl)", "PBE0-D3(BJ)": 1.539}, {"member": "ZnHF (Z = F)", "PBE0-D3(BJ)": 1.488}, {"member": "ZnHCl (Z = Cl)", "PBE0-D3(BJ)": 1.502}, {"member": "ZnHBr (Z = Br)", "PBE0-D3(BJ)": 1.508}, {"member": "ZnHI (Z = I)", "PBE0-D3(BJ)": 1.514}, {"member": "ZnH(NH2) (Z = NH2, amido)", "PBE0-D3(BJ)": 1.504}, {"member": "ZnH(NMe2) (Z = NMe2, dimethylamido)", "PBE0-D3(BJ)": 1.502}, {"member": "ZnH(NEtMe) (Z = NEtMe, ethylmethylamido)", "PBE0-D3(BJ)": 1.503}, {"member": "ZnH(NEt2) (Z = NEt2, diethylamido)", "PBE0-D3(BJ)": 1.505}, {"member": "ZnH(OH) (Z = OH, hydroxo)", "PBE0-D3(BJ)": 1.496}, {"member": "ZnH(OMe) (Z = OMe, methoxo)", "PBE0-D3(BJ)": 1.495}, {"member": "ZnH(OEt) (Z = OEt, ethoxo)", "PBE0-D3(BJ)": 1.495}, {"member": "ZnH(OiPr) (Z = OiPr, isopropoxo)", "PBE0-D3(BJ)": 1.497}, {"member": "ZnH(OtBu) (Z = OtBu, tert-butoxo)", "PBE0-D3(BJ)": 1.497}]}]}